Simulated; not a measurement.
{"step": "CH3CHCH3* → CH3CCH3* + H*", "face": "C54-TiSi₂(131)", "about": "Part of a network of reactions for the thermal atomic layer deposition of TiSi2 on itself. The slab was cut from the crystal at rev-vdW-DF2's lattice (a = 4.805, b = 8.267, c = 8.541 Å), and is 7.5 Å thick, with its lowest 50% of atoms held and Si and Ti outermost. In rev-vdW-DF2 its surface energy is 10% above that of the lowest face that was tried, (111), at chemical potentials midway between those of the film's equilibria with its two neighbouring solids. In rev-vdW-DF2's tests of this slab with Cl, CO and an adatom, a finer k-mesh than the energies' moved an energy of adsorption by up to 0.01 eV (0.8%), a wider cell (where the site was the same) by 0.008 eV (0.5%), and more held layers by 0.01 eV (0.7%), where the percentages are of those energies' mean size. By rev-vdW-DF2's static energies this ending would take up more Si even at the film's Si-poor limit, so a lone fragment here binds to a face that would probably be partly covered. The film is taken to be this form of the crystal, though it may grow in another, or be amorphous.", "method": "Plane-wave PAW DFT in our DFT code. rev-vdW-DF2 made the structures and vibrations, from starts that learned potentials proposed, and r²SCAN+rVV10, optB88-vdW and RPBE are single points on those structures. optB88-vdW is close kin to rev-vdW-DF2, so their agreement shows little, and RPBE has no dispersion, so it binds large fragments too weakly. A star marks what is adsorbed. Each fragment is alone in its cell on a clean face, where a film that grows is crowded and rough. Energies are electronic, with no zero-point energy unless they say so. The slab is Ti24Si48, with its lowest 36 atoms held, in a cell of 1.11 nm² by 25 Å, with a dipole correction. Its k-mesh is 2×2 shifted for structures and 3×3 shifted for energies, which are extrapolated from a Gaussian smearing of 0.2 eV. Each energy had a search for lower electronic states. rev-vdW-DF2's also tested for a magnet, and the other methods have spin only where it found one. Wavenumbers are with the slab held still, so by the reduced mass the stretch of a bond to one of its atoms is too low, by up to about half where that atom is much the lighter. Reactants and products are each at their lowest found, and apart, from runs that aren't among those timed here. Atoms count as bonded within 1.22 times the sum of their covalent radii plus 0.1 Å, and hollows of different stacking aren't told apart.", "search": "The learned potential PET-MAD began 18 scans and 40 guesses with the bonds half made, and refined the lowest, which it also tried at 24 other places. Another learned potential climbed from 32 copies of the lowest tops. DFT tried 2 of the lowest paths, and a lower one may exist. Moves between sites and conformers are taken to be faster than the step. One calculator jumped between all these structures, which is the likely cause of any warning on its trajectory's energy.", "known_errors": ["Against 15 barriers of small molecules on Ru, Rh, Ir and NiAl, derived from measurements (three are those of functionals that match molecular beams, one of them RPBE), the mean absolute error was 0.41 eV (46% of the mean size) in rev-vdW-DF2, 0.50 (55%) in r²SCAN+rVV10, 0.35 (39%) in optB88-vdW and 0.16 (18%) in RPBE. On average rev-vdW-DF2 put the 7 from the gas 0.56 eV (77%) too low, the 5 splittings on the surface 0.29 eV (31%) too low and the 3 recombinations 0.28 eV (22%) too high. In rev-vdW-DF2, 29 differences between them of over 0.2 eV (0.87 on average) were 58% off, and 86% had the right sign. So rev-vdW-DF2 missed our pass mark (0.2 eV and 25%, with differences under 50% off and 85% right in sign). RPBE met it. Trends between faces are barely tested. No measured case had a halogen, a precursor or a large ligand, or was on Mo or a silicide.", "A random 162 steps were searched again on PET-MAD alone, about three times as hard and from another seed. In rev-vdW-DF2 its top was over 0.1 eV lower (about 14% of a typical barrier) in 24, and that much higher in 11. Only 10 of the lower ones were converged saddles that lead to the products, and those were at most 0.5 eV lower.", "As a test of the program alone, VASP made r²SCAN+rVV10 single points on the same structures for 1099 steps of smaller fragments without spin. Its barriers differed from our DFT code's by a mean 0.004 eV (0.6% of their mean size), and by at most 0.03."], "outcome": "The top is a saddle that was converged on DFT's forces, with a negative curvature along its mode. DFT relaxations from its two sides gave the structures before and after it. Those could stop at 0.05 eV/Å, so either may be a shelf and no true minimum.", "top_above_the_reactants_eV": {"rev-vdW-DF2": 0.74, "r²SCAN+rVV10": 0.84, "optB88-vdW": 0.78, "RPBE": 0.95, "range": "0.21 eV, 25% of their mean size (0.10 eV without RPBE)"}, "reaction_energy_eV": {"rev-vdW-DF2": 0.2, "r²SCAN+rVV10": 0.25, "optB88-vdW": 0.28, "RPBE": 0.52, "range": "0.32 eV, 102% of their mean size (0.08 eV without RPBE)", "signs": "agree"}, "rates": {"about": "By transition-state theory, at kT/h over the highest in free energy of the top and the two sides, with no tunnelling, diffusion or count of equivalent paths. Where two fragments meet, a constant is per site, and is to be multiplied by both coverages. The adsorbate's atoms vibrate harmonically on a rigid slab, with imaginary modes and those under 50 cm⁻¹ raised to that, which understates the entropy of what is loosely bound.", "°C": [200, 300, 400], "forward": {"rev-vdW-DF2_zero_point_change_to_the_top_eV": -0.17, "rev-vdW-DF2_prefactor_over_the_top_at_300_°C_per_s": "3.6e+12", "log10_rate_constant_per_s": {"rev-vdW-DF2": [6.4, 7.5, 8.3], "r²SCAN+rVV10": [5.4, 6.7, 7.6], "optB88-vdW": [6.0, 7.2, 8.0], "RPBE": [4.2, 5.7, 6.8], "range": [2.2, 1.8, 1.5], "range_without_RPBE": [1.0, 0.8, 0.7]}}, "backward": {"rev-vdW-DF2_zero_point_change_to_the_top_eV": 0.0, "rev-vdW-DF2_prefactor_over_the_top_at_300_°C_per_s": "9.2e+12", "log10_rate_constant_per_s": {"rev-vdW-DF2": [7.2, 8.2, 8.9], "r²SCAN+rVV10": [6.7, 7.8, 8.6], "optB88-vdW": [7.6, 8.6, 9.2], "RPBE": [8.4, 9.2, 9.8], "range": [1.7, 1.4, 1.2], "range_without_RPBE": [0.9, 0.8, 0.6]}}}, "in_rev-vdW-DF2": {"apart": {"CH3CHCH3*": "C to 1 Ti; C to 1 Si", "CH3CCH3*": "C to 1 Ti (×2); H to 1 Ti (×2); C to 1 Si and 2 Ti", "H*": "H to 2 Ti"}, "along_the_path": {"before": {"eV_against_the_top_on_the_structures_mesh": -0.6, "parting_C5–H6_Å": 1.14, "bonded": "C to 1 Si and 1 Ti; H to 1 Ti; C to 1 Ti"}, "top": {"eV_against_the_top_on_the_structures_mesh": 0.0, "parting_C5–H6_Å": 1.98, "bonded": "C to 1 Si and 1 Ti; H to 1 Si and 1 Ti; C to 1 Ti; H to 1 Ti"}, "after": {"eV_against_the_top_on_the_structures_mesh": -0.49, "parting_C5–H6_Å": 2.75, "bonded": "C to 1 Si and 1 Ti; H to 2 Ti; C to 1 Ti; H to 1 Ti"}}, "at_the_top": {"bonds_to_the_slab_Å": {"C5–Si(s)": [1.89], "C5–Ti(s)": [2.3], "H6–Si(s)": [1.65], "H6–Ti(s)": [1.81], "C7–Ti(s)": [2.51], "H10–Ti(s)": [2.01]}, "own_bonds_Å": {"C1–C5": 1.51, "C5–C7": 1.5, "C7–H10": 1.16}, "bader_charge_e": -1.42, "bader_charges_e": {"C1": 0.04, "C5": -0.85, "C7": -0.05}, "work_function_eV": {"clean": 4.38, "with_it": 4.06}, "d_band_centre_of_the_bonded_atoms_when_clean_eV": 0.95, "largest_move_of_a_slab_atom_Å": 0.22, "wavenumbers_cm-1": "295i 120 156 193 223 288 299 331 360 490 870 945 972 1029 1120 1128 1219 1313 1339 1382 1393 1408 1427 1527 2345 2879 2920 2936 2957 2988", "structure_Å": "C1 0.00 0.00 2.55; H2 0.71 -0.63 3.10; H3 -0.70 -0.66 2.01; H4 -0.60 0.56 3.28; C5 0.71 0.94 1.60; H6 1.30 -0.72 0.72; C7 1.88 1.66 2.21; H8 2.15 1.23 3.19; H9 1.76 2.75 2.31; H10 2.88 1.61 1.62; Si(s) -0.20 1.74 0.16; Ti(s) 2.31 0.59 -0.02; Si(s) 0.81 -1.48 -0.66"}}, "run_times": ["a search for a fragment's poses with the learned potential PET-MAD (82 atoms): 417 s on 16 vCPUs (Intel Xeon).", "a search for a step's saddles with the learned potential PET-MAD (82 atoms): 414 s on 16 vCPUs (AMD EPYC).", "rev-vdW-DF2 search for a saddle and its ends in our DFT code, with the learned potential PET-MAD choosing the steps (82 atoms): 860 s on 16 vCPUs (Intel Xeon).", "rev-vdW-DF2 relaxation of a slab in our DFT code (72 atoms): 31 s on 16 vCPUs (AMD EPYC).", "rev-vdW-DF2 single point on a slab in our DFT code, with a search for lower electronic states, 3 runs (72 to 82 atoms): 14 to 344 s each on 16 vCPUs (AMD EPYC, Intel Xeon).", "r²SCAN+rVV10 single point on a slab in our DFT code, with a search for lower electronic states, 2 runs (72 to 82 atoms): 104 to 179 s each on 16 vCPUs (AMD EPYC).", "optB88-vdW single point on a slab in our DFT code, with a search for lower electronic states, 2 runs (72 to 82 atoms): 31 to 43 s each on 16 vCPUs (AMD EPYC).", "RPBE single point on a slab in our DFT code, with a search for lower electronic states, 2 runs (72 to 82 atoms): 23 to 40 s each on 16 vCPUs (AMD EPYC, Intel Xeon).", "searches for saddles and their ends with a learned potential, and not DFT (82 atoms): 19 s on one shared H100.", "rev-vdW-DF2 force constants of an adsorbate by finite differences in our DFT code, 2 runs (82 atoms): 271 to 435 s each on 16 vCPUs (AMD EPYC, Intel Xeon)."]}